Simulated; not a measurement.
{"property": "adsorption energy", "adsorbate": "O", "adsorbate_name": "oxygen atom", "adsorbate_formula": "O", "surface": "bare rutile TiO₂(110)", "series": ["Adsorption of single atoms on bare rutile TiO₂(110), changing the element", "Adsorption of OHx on bare rutile TiO₂(110), changing the number of H", "Adsorption of O on the bare (110) faces of rutile oxides, changing the metal", "Adsorption of O on bare TiO₂ and SrTiO₃, changing the form and face", "Adsorption of O on rutile TiO₂(110), changing how the surface is ended"], "definition": "The energy of the slab with one adsorbate, less those of the relaxed clean slab and the free adsorbate, so that a negative one means binding. It has no zero-point, thermal or spin–orbit term.", "method": "Plane-wave PAW DFT, with a dipole correction and Gaussian smearing of 0.01 eV, extrapolated to none. r²SCAN+rVV10 relaxed the slabs at a cutoff of 570 eV with a shifted 2×2 mesh. rev-vdW-DF2, RPBE-D3, HSE06-D3 and ωB97M-V are self-consistent single points on those structures, at 510 eV (570 for ωB97M-V). D3 is the dftd3 library's, with zero damping for RPBE and Becke–Johnson damping for HSE06. The free adsorbate is in a box, at Γ. The DFT code's cutoffs are the middle of a smooth edge, and its single points have its search for lower electronic states. The slab's runs have no spin, and that with the adsorbate was tested for a magnetic state.", "slab": "The slab was cut from the bulk crystal, with 3 trilayers, of which the lowest is held. Its back has split water, which stands in for the crystal below. Its cell has 78 O, 12 H and 36 Ti, and one adsorbate on one side, which is 0.87 per nm².", "search": "The learned potential PET-MAD with D3 proposed poses from 64 starts and 8 further moves. DFT took a few steps in 20 trials, starting with 0 or 2 unpaired electrons, and went on to relax 4. The search didn't look for reactions with the surface or for sites beneath it, which may lie lower. Starts were put in contact, so a barrier may lie between the gas and a structure here.", "known_errors": "Against 25 measured energies of small molecules on bare MgO, TiO₂ and ZnO, r²SCAN+rVV10 passed our check. It missed them by 0.12 eV on average (20% of their mean), always binding too strongly, and changes between like cases by 0.08 eV (23%). The other methods' errors in the energies were 9% in rev-vdW-DF2, 17% in RPBE-D3, 24% in HSE06-D3 and 19% in ωB97M-V. None of those adsorbates was a radical or a reactive fragment, so this case counts as unchecked. In 76 adsorptions of molecules on silicon and, less often, its oxide and nitride, mostly weak ones, the mean differences from our values corrected to CCSD(T) were 8% (0.05 eV) for r²SCAN+rVV10, 10% for rev-vdW-DF2, 12% for ωB97M-V, 15% for RPBE-D3 and 17% for HSE06-D3. In 70 random cases, two searches that were at least as thorough as this one differed by over 0.05 eV in five (by up to 1.2 eV, or about 50%), and in a sixth only one of them found a minimum with the molecule whole. So a lower structure is missed in a few per cent or more. In 25 cases, 1.3 to 2 times the area moved the energy by 0.02 eV on average (1%), and 0.19 at most. In 27 cases on nine crystalline faces, a slab half as thick again moved it by 0.01 eV on average (1%) and 0.08 at most, but on rutile TiO₂(110) the thickness moved it by up to 0.3 eV (12%).", "notes": ["Binding on this face swings with the number of layers. On the bare slab, split water is bound about 0.1 eV (8%) more strongly than the mean for six and seven layers, and NH₃ within 2% of it. The slab's highest filled level lies in its lower half, about 0.3 eV inside the upper half's gap."], "adsorption_energy_eV": {"r²SCAN+rVV10": -1.99, "rev-vdW-DF2": -2.28, "RPBE-D3": -1.74, "HSE06-D3": -1.74, "ωB97M-V": -1.76}, "the_same_from_half_of_O2_eV": {"r²SCAN+rVV10": 0.84, "rev-vdW-DF2": 0.8, "RPBE-D3": 1.16, "HSE06-D3": 0.98, "ωB97M-V": 0.91}, "in_r²SCAN+rVV10": {"geometry": {"about": "A bond here is a distance within 0.4 Å of the sum of two covalent radii, or 0.3 Å with H.", "binding": "It is bonded to 1 O and 2 Ti of the surface.", "bonds_to_the_surface": {"adsorbate O to surface Ti (which had bonds to 5 O)": {"ang": [2.1, 2.1], "bond_index_ICOBI": [0.43, 0.43]}, "adsorbate O to surface O (which had bonds to 3 Ti)": {"ang": [1.46], "bond_index_ICOBI": [0.96]}}, "height_of_its_lowest_O_over_the_outermost_O_ang": -0.1, "largest_move_in_the_slab_but_for_H_ang": {"O": 0.34}, "shortest_distance_to_its_periodic_images_ang": 10.97}, "parts_of_the_energy_eV": {"straining_the_slab": 1.14, "joining_the_two_in_those_shapes": -3.13}, "rVV10's_term_within_the_whole_eV": -0.14, "bader_charges_e": {"net_on_the_adsorbate's_atoms": -0.55, "at_its_closest_bonds_before_and_after": {"surface Ti (which had bonds to 5 O)": [2.33, 2.32], "surface O (which had bonds to 3 Ti)": [-1.21, -0.68]}}, "shift_of_the_vacuum_level_on_adsorption_eV": 0.01, "moments_muB": {"free_adsorbate": 2.0, "clean_slab": 0.0, "slab_with_the_adsorbate": 0.0, "of_which_on_the_adsorbate_by_hirshfeld": 0.0}, "vibrations": {"about": "Harmonic and unscaled. The slab is fixed but for atoms bonded to the adsorbate (unless 6.5 or more times as heavy as their partner), so some modes are partly the slab's. The zero-point change is with all of it fixed. The adsorbed list has only modes with over 12% of their kinetic energy on the adsorbate. Modes against the surface are rough, and those under 100 cm⁻¹ aren't listed.", "adsorbed_per_cm": [936], "change_of_zero_point_energy_on_adsorption_eV": 0.09}, "other_relaxed_structures": [{"binding": "It is bonded to 1 O and 2 Ti of the surface.", "closest_bonds": ["adsorbate O to surface Ti (which had bonds to 6 O), 2.02 Å", "adsorbate O to surface Ti (which had bonds to 6 O), 2.02 Å"], "energy_from_the_same_zero_eV": -1.88}], "structure": {"about": "In Å, from the slab's nearest atom, with z along the outward normal.", "cell_ang": [[10.972, 0.0, 0.0], [3.312, 10.46, 0.0], [0.0, 0.0, 27.0]], "adsorbate": ["O 0.37 -0.50 1.32"], "nearest_atoms_of_the_slab": ["O 0.00 0.00 0.00", "Ti 2.04 -0.26 0.07", "Ti -0.37 -2.03 0.07", "O 1.57 -2.15 0.04", "Ti -1.23 1.67 0.35", "O -2.30 0.67 1.41", "O 0.06 2.39 1.41", "O -2.29 -1.85 0.32", "O 2.45 1.62 0.32", "O -0.42 -1.96 -1.78", "O 2.00 -0.19 -1.78", "O 3.91 -0.33 0.30", "O -0.87 -3.83 0.30", "O 0.03 2.46 -1.13", "O -2.35 0.71 -1.13"]}}, "orbital_levels_from_the_vacuum_eV": {"about": "A thin slab's edges differ from a thick crystal's, and may be those of either face. An empty level within 1.2 eV of the vacuum is left out.", "r²SCAN+rVV10": {"clean_slab_over_the_whole_zone": {"highest_filled": -7.53, "lowest_empty": -5.3}, "free_adsorbate": {"highest_filled": -7.89, "lowest_empty": -5.43}, "clean_slab_on_the_mesh": {"highest_filled": -7.59, "lowest_empty": -5.22}, "with_the_adsorbate_on_the_mesh": {"highest_filled": -7.6, "lowest_empty": -5.21, "shares_of_those_on_the_adsorbate": [0.0, 0.0]}}, "HSE06": {"clean_slab_over_the_whole_zone": {"highest_filled": -8.26, "lowest_empty": -4.88}, "free_adsorbate": {"highest_filled": -9.06, "lowest_empty": -4.72}, "clean_slab_on_the_mesh": {"highest_filled": -8.33, "lowest_empty": -4.82}, "with_the_adsorbate_on_the_mesh": {"highest_filled": -8.35, "lowest_empty": -4.81, "shares_of_those_on_the_adsorbate": [0.0, 0.0]}}}, "runs_below": "They are those on the slab with its adsorbate, and any that ran out of memory. The references' had like inputs, and are left out with their warnings. The first steps were stopped after six on purpose, which the DFT code can call a failure.", "run_times": ["search for poses with the learned potential PET-MAD-S 1.6.0 and D3 (127 atoms): 684 s on 16 vCPUs (AMD EPYC).", "r²SCAN+rVV10 first steps from several poses in the DFT code, 5 runs (127 atoms): 1,026 to 1,836 s each on 8 vCPUs (AMD EPYC).", "run in the DFT code that needed more memory: 440 s on 8 vCPUs (AMD EPYC).", "r²SCAN+rVV10 relaxation (127 atoms): 181 s on 16 vCPUs (AMD EPYC).", "r²SCAN+rVV10 relaxation, 2 runs (127 atoms): 229 to 341 s each on 8 vCPUs (AMD EPYC).", "r²SCAN+rVV10 forces at displaced structures, for vibrations, in the DFT code (127 atoms): 1,737 s on 8 vCPUs (AMD EPYC).", "r²SCAN+rVV10 single point, 2 runs (127 atoms): 238 to 344 s each on 16 vCPUs (AMD EPYC).", "rev-vdW-DF2 and RPBE single points (127 atoms): 116 s on 8 vCPUs (AMD EPYC).", "HSE06 single point (127 atoms): 26 s on one H200.", "ωB97M-V single point (127 atoms): 55 s on one H200."]}